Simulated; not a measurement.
{"formula": "CaLa2YRu", "space_group": "P4/mmm", "property": "orbital make-up of the electronic states", "method": {"name": "r²SCAN, with Löwdin's projections of the states", "program": "our DFT code", "known_error": "In our tests on 61 crystals, our DFT code and VASP agreed within 0.05 eV on a centre and 1 point on a share nine times in ten, but another choice of orbitals often changes a share by 10 to 60% of itself, and typically moves a centre by 0.1 eV, or by 0.3 for an early metal's d and 0.7 for a metal's p."}, "notes": ["Our DFT code projects the states on free atoms' orbitals, made orthogonal by Löwdin's method, and our own script averages over energy, so counts and shares are approximate.", "A shell's centre is the mean energy of the middle 80% of its filled states, over all its element's atoms, and its marks are the means around their 10% and 90% points. Its count includes its share of the bonds, so a formally empty shell has one too.", "Energies are from the Fermi level, and states are counted down to −12 eV, or −17 for La 5d and Y 4d. A shell may have gaps between its marks, so its centre is a mean and needn't be a level. Weight in a distant band can pull a mark far out, and the centre too.", "Densities of states are of both spins, and are converged to about 5%, except beside narrow peaks and in dips. Those at the Fermi level are averaged over about 0.1 eV, so beside a steep edge they take in its tail.", "The rest of the states lies in shells that aren't named, such as most elements' outer s, or in no orbital, as between the atoms. Most metals' empty p shells aren't projected on, so their neighbours' counts and shares take in part of that weight.", "The empty d shell of Ca is projected on for the shares, and not for the counts.", "The d shells of Ca, La and Y are wide enough to take in part of the neighbours' states, so their weight in the filled states and at the Fermi level can be too high.", "The f shell of La is empty in the free atom, so its count is mixed in from other states, and its weight in the filled states and at the Fermi level depends much on the projection."], "values": {"filled_shells": {"La 5d": {"electrons_per_atom": 2.3, "centre_eV": -1.61, "lower_mark_eV": -2.9, "upper_mark_eV": -0.3}, "La 4f": {"electrons_per_atom": 0.2, "centre_eV": -1.55, "lower_mark_eV": -2.6, "upper_mark_eV": -0.2}, "Y 4d": {"electrons_per_atom": 1.8, "centre_eV": -1.47, "lower_mark_eV": -2.8, "upper_mark_eV": -0.2}, "Ru 4d": {"electrons_per_atom": 7.5, "centre_eV": -2.39, "lower_mark_eV": -2.9, "upper_mark_eV": -1.3}}, "states_at_the_fermi_level_per_eV_per_atom": 0.95, "mean_states_per_eV_per_atom_in_ranges_from_the_fermi_level": {"−1.5 to 0 eV": 0.84, "−0.3 to 0 eV": 0.73, "0 to 0.3 eV": 1.24, "0 to 1.5 eV": 1.49}, "shares_at_the_fermi_level_percent": {"La 5d": 47, "Y 4d": 19, "Ca 3d": 11, "La 4f": 4, "Ru 4d": 4, "the rest": 16}, "states_at_the_fermi_level_per_eV_per_atom_of_its_element": {"Ca 3d": 0.52, "La 5d": 1.11, "La 4f": 0.1, "Y 4d": 0.89, "Ru 4d": 0.19}}, "structure": {"cell": {"a": 5.579, "c": 5.608}, "sites": [["Ca", "1a", 0, 0, 0], ["La", "2e", 0, 0.5, 0.5], ["Y", "1c", 0.5, 0.5, 0], ["Ru", "1d", 0.5, 0.5, 0.5]], "relaxed_in": "r²SCAN", "starting_structure": "a calculated one from the Alexandria database"}, "ground_state": {"method": "r²SCAN", "program": "our DFT code", "energy_above_hull_meV_per_atom": 62, "magnetic_order": "none"}, "notes_on_the_results": {"notes": ["Within 1.5 eV of the Fermi level the density of states, per eV and atom and averaged over about 0.1 eV, is highest (1.78) at +1.00 eV. Within 1.5 eV of the Fermi level it is lowest (0.70) at −0.15 eV."]}, "run_times": {"this_property": ["Our DFT code, r²SCAN single point with density of states, 2 runs (5 atoms, 7×7×7 k-mesh, 12×12×12 k-mesh for the density of states): 34 to 37 s each on 4 vCPUs (AMD EPYC).", "Of these, the runs added for the analysis of the shells (methods run: r²SCAN) used 2.3 vCPU-minutes.", "Of these, the runs added for the analysis of the Fermi level (methods run: r²SCAN) used 2.5 vCPU-minutes.", "A calculation may also rest on runs that weren't added for it."]}}